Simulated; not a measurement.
{"formula": "LiTaO3", "space_group": "R3c", "property": "sound speeds, the Debye temperature, and rough estimates of the thermal conductivity", "method": {"name": "Christoffel's equation for sound, starting from the crystal as relaxed in BLYP", "program": "dft", "run_in": "BLYP", "by_quantity": ["Debye temperature, longitudinal speed of sound, transverse speed of sound: BLYP, from the elastic constants"], "in_general": "The elastic constants, from strained cells in the ground state's own method, give the speeds and the Debye temperature. Cahill's model gives the conductivity of a glass, and Slack's formula a rough one for the crystal, with no scattering calculated and the anharmonicity guessed from Poisson's ratio. In our test on 51 measured crystals, with r²SCAN's elastic constants, Slack's was typically off by a factor of 2.6, either way. The ground state's own program gives the stresses. Our own scripts fit the elastic constants to them, and apply the published formulas."}, "structure": {"cell": {"a": 5.232, "c": 14.052}, "sites": [["Li", "6a", 0, 0, 0], ["Ta", "6a", 0, 0, 0.2202], ["O", "18b", 0.0496, 0.3413, 0.2893]], "relaxed_in": "BLYP", "starting_structure": "a measured one from the Crystallography Open Database"}, "values": {"longitudinal_sound_speed_of_a_polycrystal_in_km/s": 5.58, "shear_sound_speed_of_a_polycrystal_in_km/s": 3.33, "Debye_mean_of_the_sound_speeds_in_km/s": 3.69, "highest_sound_speed_in_any_direction_in_km/s": 5.91, "lowest_sound_speed_in_any_direction_in_km/s": 3.23, "acoustic_impedance_of_a_polycrystal_in_MRayl": 39.3, "Debye_temperature_from_the_elastic_constants_in_K": 492, "least_lattice_thermal_conductivity_at_300_K_by_Cahill's_model_in_W/(m_K)": 1.17, "lattice_thermal_conductivity_at_300_K_by_Slack's_formula_in_W/(m_K)": 15.5}, "notes_on_the_results": {"notes": ["Sound, from the elastic constants by the DFT code's BLYP: in a polycrystal 5.58 km/s lengthwise and 3.33 in shear, from a bulk modulus of 115 GPa, a shear modulus of 78.4 GPa and a density of 7.06 g/cm³. Its acoustic impedance is 39.3 MRayl.", "The three waves' speeds in km/s are 5.46, 3.43 and 3.23 along a; 5.91, 3.28 and 3.28 along c. Over all directions they range from 3.23 to 5.91.", "Debye temperature: 492 K, from a mean speed of 3.69 km/s, which is over the single crystal's directions and weights the slowest waves most.", "Cahill's model gives 1.17 W/(m K) at 300 K for the conductivity that its lattice would have as a glass, which is roughly the least that it could have.", "Slack's formula gives 15 W/(m K) at 300 K, for 10 atoms in the primitive cell and a Grüneisen parameter of 1.37, which is only guessed from Poisson's ratio, 0.22. No scattering of phonons was calculated."]}, "run_times": {"this_calculation": ["BLYP relaxation in a fixed cell for the elastic constants, 5 runs (10 atoms, 196 k-points): from 7 s (3 steps) to 17 s (7 steps) on 4 vCPUs (AMD EPYC), summing to 70 s."]}}